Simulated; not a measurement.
{"formula": "KTl2Co2F7", "space_group": "C2", "property": "refractive index and optical absorption", "method": {"name": "r²SCAN+U by independent particles, moved to HSE06's gap, without excitons, local fields, phonons or spin–orbit coupling", "program": "dft", "known_error": "We have no test on magnets, and in our tests on 54 other crystals with direct gaps over 1.2 eV, it missed the refractive index measured below the gap by 3% on average."}, "notes": ["In a magnet one shift for all transitions is crude, and those within an ion's own shell, which colour many such crystals, are missing. If p, d or f levels of Tl form a band edge, spin–orbit coupling mixes them, which can brighten a weak or forbidden transition, though not one that parity forbids, and can shrink the spread between polarisations.", "Spin–orbit coupling, which is left out, narrows the band gap by an estimated 0.20 eV, and may move the onsets by as much.", "The onsets share the error of HSE06's gap. In our tests on 44 magnetic insulators of 3d metals, HSE06 missed the measured gap, mostly an edge of absorption, by 0.7 eV on average, and was usually too wide.", "The remaining notes are on the crystal's structure and ground state.", "The crystal's structure is within 0.1 Å of space group C2/m.", "In our tests on five chlorides and bromides, the gap in r²SCAN with a U was up to 1.5 eV too narrow. We have tested no fluoride, whose gap may be several eV too narrow.", "With spin–orbit coupling a gap in r²SCAN+U is usually too narrow, so it needn't be nearer the real one than the gap without.", "r²SCAN+U can choose the wrong magnetic order, or give one to a crystal that really has none.", "With a U, an order of the d orbitals can distort a crystal far more than it really does."], "structure": {"cell": {"a": 22.125, "b": 4.093, "c": 4.092, "beta": 97.4}, "sites": [["K", "2a", 0, 0, 0], ["Tl", "4c", 0.1865, 0.0084, 0.1602], ["Co", "4c", 0.0926, 0.5047, 0.5642], ["F", "2b", 0, 0.5072, 0.5], ["F", "4c", 0.091, 0.0037, 0.5572], ["F", "4c", 0.0908, 0.5021, 0.0609], ["F", "4c", 0.1845, 0.4977, 0.6082]], "relaxed_in": "r²SCAN+U (U = 2.3 eV on Co)", "starting_structure": "a calculated one from the Alexandria database"}, "values": {"refractive_index_at_long_wavelengths": 1.75, "electronic_permittivity": 3.07, "refractive_index_at_589_nm": 1.79, "refractive_index_at_589_nm_by_polarisation": {"at 48° from c": 1.77, "along b": 1.79, "at 41° from a": 1.8}, "birefringence_at_long_wavelengths": 0.031, "birefringence_at_589_nm": 0.037, "abbe_number": 30, "onset_of_direct_absorption_at_1_per_μm_eV": 4.53, "onset_above_band_gap_eV": 0.29, "onset_of_direct_absorption_at_10_per_μm_eV": 5.13, "direct_absorption_at_589_nm_per_μm": 0, "efficiency_of_an_ideal_solar_cell_0.5_μm_thick_by_direct_absorption_percent": 0.0}, "ground_state": {"method": "r²SCAN+U", "program": "dft", "energy_above_hull_meV_per_atom": 0, "magnetic_order": "antiferromagnetic"}, "notes_on_the_results": {"notes": ["Every transition is moved up by 0.71 eV, which makes the least direct gap 4.25 eV, as in HSE06. That is also its band gap, to within 0.02 eV.", "The transition across r²SCAN+U's least direct gap is weak: its Kane energy 2|p|²/m is 0.02 eV, as a mean over polarisations. That is summed over the 2 transitions within about 0.03 eV of the lowest. The first transition at that point whose mean Kane energy is 1 eV or more lies 0.88 eV higher.", "Some polarisation reaches 1 per μm at 4.36 eV, and at 4.99 eV all of them do, a spread of 0.63 eV. The first polarisation lies nearly perpendicular to the ac plane and the last at 36° from a, 82° apart. In between, the strongest absorption falls back to 1.3 per μm, at 4.80 eV.", "Up to 11 eV, the mean ε₂, smoothed by 0.1 eV, has peaks of 3.4 at 6.9 eV, 2.9 at 8.1 eV and 2.8 at 9.0 eV.", "The remaining notes are on the crystal's structure and ground state.", "The crystal's relaxation began in space group I4/mmm with 12 atoms in the primitive cell, and didn't keep that symmetry."]}, "run_times": {"this_property": ["HSE06 single point with band energies (24 atoms, 18 k-points, bands at 7 k-points, spin-polarised): 57 s on 16 vCPUs (AMD EPYC).", "r²SCAN+U single point with independent-particle optics (24 atoms, 120 k-points, 60-point k-mesh for the optics, 215 bands, k·p interpolation between the k-points, spin-polarised): 2.6 min on 16 vCPUs (AMD EPYC).", "r²SCAN+U single point with independent-particle optics (24 atoms, 120 k-points, 1 k-point for the optics, 64 empty bands, spin-polarised): 2.7 min on 16 vCPUs (AMD EPYC).", "Together these used 1.7 vCPU-hours."]}}